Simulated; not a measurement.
{"formula": "Mg5NiPt4", "space_group": "P4/mmm", "property": "orbital make-up of the electronic states", "method": {"name": "r²SCAN, with Löwdin's projections of the states", "program": "our DFT code", "known_error": "In our tests on 61 crystals, our DFT code and VASP agreed within 0.05 eV on a centre and 1 point on a share nine times in ten, but another choice of orbitals often changes a share by 10 to 60% of itself, and typically moves a centre by 0.1 eV, or by 0.3 for an early metal's d and 0.7 for a metal's p."}, "notes": ["Our DFT code projects the states on free atoms' orbitals, made orthogonal by Löwdin's method, and our own script averages over energy, so counts and shares are approximate.", "A shell's centre is the mean energy of the middle 80% of its filled states, over all its element's atoms, and its marks are the means around their 10% and 90% points. Its count includes its share of the bonds, so a formally empty shell has one too.", "Energies are from the Fermi level, and states are counted down to −12 eV. A shell may have gaps between its marks, so its centre is a mean and needn't be a level. Weight in a distant band can pull a mark far out, and the centre too.", "Densities of states are of both spins, and are converged to about 5%, except beside narrow peaks and in dips. Those at the Fermi level are averaged over about 0.1 eV, so beside a steep edge they take in its tail.", "These states are calculated without spin–orbit coupling, which would split Pt 5d."], "caution": "Some of these results are doubtful; see the notes after them.", "values": {"filled_shells": {"Ni 3d": {"electrons_per_atom": 9.1, "centre_eV": -1.55, "lower_mark_eV": -2.5, "upper_mark_eV": -0.9}, "Pt 5d": {"electrons_per_atom": 9.4, "centre_eV": -3.33, "lower_mark_eV": -4.9, "upper_mark_eV": -1.8}}, "states_at_the_fermi_level_per_eV_per_atom": 0.22, "mean_states_per_eV_per_atom_in_ranges_from_the_fermi_level": {"−1.5 to 0 eV": 0.61, "−0.3 to 0 eV": 0.23, "0 to 0.3 eV": 0.24, "0 to 1.5 eV": 0.29}, "shares_at_the_fermi_level_percent": {"Pt 5d": 18, "Ni 3d": 17, "the rest": 66}, "states_at_the_fermi_level_per_eV_per_atom_of_its_element": {"Ni 3d": 0.37, "Pt 5d": 0.098}}, "structure": {"cell": {"a": 2.982, "c": 16.989}, "sites": [["Mg", "1a", 0, 0, 0], ["Mg", "2g", 0, 0, 0.2044], ["Mg", "2g", 0, 0, 0.4068], ["Ni", "1d", 0.5, 0.5, 0.5], ["Pt", "2h", 0.5, 0.5, 0.1025], ["Pt", "2h", 0.5, 0.5, 0.3071]], "relaxed_in": "r²SCAN", "starting_structure": "a calculated one from the Alexandria database"}, "ground_state": {"method": "r²SCAN", "program": "our DFT code", "energy_above_hull_meV_per_atom": 33, "magnetic_order": "none"}, "notes_on_the_results": {"notes": ["Within 1.5 eV of the Fermi level the density of states, per eV and atom and averaged over about 0.1 eV, is highest (1.26) at −1.20 eV. Within 1.5 eV of the Fermi level it is lowest (0.22) at the Fermi level.", "The rest of the states lies in shells that aren't named, such as most elements' outer s, or in no orbital, as between the atoms. At the Fermi level it is so large that the named shells are a poor description. Most metals' empty p shells aren't projected on, so their neighbours' counts and shares take in part of that weight."]}, "run_times": {"this_property": ["Our DFT code, r²SCAN single point with density of states (10 atoms, 432 k-points, 1,936-point k-mesh for the density of states): 14 s on 16 vCPUs (AMD EPYC)."]}}